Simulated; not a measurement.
{"formula": "CsBe2AcF8", "space_group": "R-3", "property": "orbital make-up of the electronic states", "method": {"name": "r²SCAN, with Löwdin's projections of the states", "program": "our DFT code", "known_error": "In our tests on 61 crystals, our DFT code and VASP agreed within 0.05 eV on a centre and 1 point on a share nine times in ten, but another choice of orbitals often changes a share by 10 to 60% of itself, and typically moves a centre by 0.1 eV, or by 0.3 for an early metal's d and 0.7 for a metal's p."}, "notes": ["Our DFT code projects the states on free atoms' orbitals, made orthogonal by Löwdin's method, and our own script averages over energy, so counts and shares are approximate.", "A shell's centre is the mean energy of the middle 80% of its filled states, over all its element's atoms, and its marks are the means around their 10% and 90% points. Its count includes its share of the bonds, so a formally empty shell has one too.", "What a shell has below the lowest energy that is counted, as in the 2s bands of N, O and F, is left out, so its count can be short.", "Energies are from the valence-band top, and states are counted down to −12 eV, or −17 for Cs 5p. A shell may have gaps between its marks, so its centre is a mean and needn't be a level. Weight in a distant band can pull a mark far out, and the centre too.", "The shares of the highest filled and the lowest empty state are means over any states that are degenerate with them. Those within 0.3 eV can differ, since a flatter band nearby can outweigh that state.", "The empty d shell of Cs isn't projected on, so the other atoms' shares take in part of that weight.", "The d shell of Ac is wide enough to take in part of the neighbours' states, so its weight in the filled states can be too high.", "The f shell of Ac is empty in the free atom, so its count is mixed in from other states, and its weight in the filled states depends much on the projection.", "These states are calculated without spin–orbit coupling, which would split Cs 5p.", "The remaining notes are on the crystal's structure and ground state.", "The gap of a halide in r²SCAN is typically 25 to 35% too narrow, by our tests."], "caution": "Some of these results are doubtful; see the notes after them.", "values": {"filled_shells": {"Cs 5p": {"electrons_per_atom": 5.9, "centre_eV": -3.79, "lower_mark_eV": -4.0, "upper_mark_eV": -2.4}, "Ac 6d": {"electrons_per_atom": 0.8, "centre_eV": -2.83, "lower_mark_eV": -4.0, "upper_mark_eV": -1.4}, "Ac 5f": {"electrons_per_atom": 0.4, "centre_eV": -2.24, "lower_mark_eV": -3.7, "upper_mark_eV": -1.1}, "F 2p": {"electrons_per_atom": 5.6, "centre_eV": -1.88, "lower_mark_eV": -3.7, "upper_mark_eV": -0.3}}, "shares_within_0.3_eV_of_the_valence_band_top_percent": {"F 2p": 95, "the rest": 5}, "shares_within_0.3_eV_of_the_conduction_band_bottom_percent": {"F 2p": 1, "Ac 6d": 1, "the rest": 98}, "shares_of_the_highest_filled_state_percent": {"F 2p": 94, "the rest": 6}, "shares_of_the_lowest_empty_state_percent": {"the rest": 99}}, "structure": {"cell": {"a": 5.167, "c": 26.014}, "sites": [["Cs", "3a", 0, 0, 0], ["Be", "6c", 0, 0, 0.2454], ["Ac", "3b", 0, 0, 0.5], ["F", "6c", 0, 0, 0.3023], ["F", "18f", 0.0309, 0.2942, 0.7786]], "relaxed_in": "r²SCAN", "starting_structure": "a calculated one from the Alexandria database"}, "ground_state": {"method": "r²SCAN", "program": "our DFT code", "energy_above_hull_meV_per_atom": 74, "magnetic_order": "none"}, "notes_on_the_results": {"notes": ["The highest energy at which Cs 5p holds most of the states is −3.77 eV, with no empty range between that and the next filled states.", "The rest of the states lies in shells that aren't named, such as most elements' outer s, or in no orbital, as between the atoms. At the conduction-band bottom it is so large that the named shells are a poor description. Most metals' empty p shells aren't projected on, so their neighbours' counts and shares take in part of that weight."]}, "run_times": {"this_property": ["Our DFT code, r²SCAN single point with density of states (12 atoms, 6×6×6 k-mesh, 13×13×13 k-mesh for the density of states): 14 s on 16 vCPUs (AMD EPYC)."]}}